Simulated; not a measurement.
{"formula": "TiTaAlC", "space_group": "P-3m1", "property": "optical response and colour of a metal", "method": {"name": "r²SCAN", "program": "dft", "known_error": "In our tests on 21 metals, its reflectance near 633 nm missed the measured one by 4 percentage points in the median, but by 19 to 28 in copper, TiN and AuAl₂, and in an earlier test by 38 in VN."}, "notes": ["The spectrum is that of independent particles, without local fields or spin–orbit coupling. The free electrons' damping isn't calculated, but taken as 0.1 eV. The transitions between bands are smeared by 0.1 eV, and their lifetimes, which would smooth peaks and dips, are left out.", "A reflectance is a flat surface's at normal incidence, and the colour is that of its mirror reflection in daylight. They and ε are means over polarisations. The film is free-standing and has that mean ε, and the sunlight is AM1.5G. The sphere is far smaller than the wavelength, and a value for a range is a mean over photon energy. The dip is the lowest clear local minimum from 390 to 750 nm, and its place is only rough.", "The lowest plasmon is taken as the first energy at which ε₁ rises through zero with an ε₂ under 2, or under 5 if that zero is sharp. The strongest peak of energy loss can lie far higher. Over 8 eV ε₁ often grazes zero, so the plasmon can be many eV wide, and another zero could have counted. Its energy hasn't been tested against measurement."], "structure": {"cell": {"a": 3.065, "c": 13.834}, "sites": [["Ti", "2d", "1/3", "2/3", 0.0828], ["Ta", "2d", "1/3", "2/3", 0.4088], ["Al", "2d", "1/3", "2/3", 0.7538], ["C", "1a", 0, 0, 0], ["C", "1b", 0, 0, 0.5]], "relaxed_in": "r²SCAN", "starting_structure": "a calculated one from the Materials Project"}, "values": {"unscreened_plasma_energy_of_free_electrons_eV": 3.41, "least_unscreened_plasma_energy_over_polarisations_eV": 1.53, "polarisation_of_plasmon_and_onset": "across c", "lowest_plasmon_eV": 19.52, "interband_onset_eV": null, "reflectance_percent": {"450 nm": 44, "550 nm": 43, "633 nm": 49, "650 nm": 51}, "permittivity_at_633_nm": {"ε1": 1.5, "ε2": 16}, "dip_in_reflectance": {"wavelength_nm": 500, "reflectance_percent": 41}, "interband_ε2": {"0.5 eV": 44, "0.75 eV": 35, "1 eV": 31, "1.25 eV": 27, "1.5 eV": 23, "2 eV": 16, "3 eV": 16, "5 eV": 12}, "colour_CIELAB": {"L*": 72, "a*": 5, "b*": 0, "C*": 5}, "sunlight_absorbed_by_an_opaque_piece_percent": 48, "daylight_through_a_10_nm_film_percent": 31, "width_of_hyperbolic_range_eV": 0.0, "absorption_of_a_small_sphere_in_water_um2_per_um3": {"400 to 700 nm": 13, "700 to 1350 nm": 5.2}, "mean_interband_ε2_from_800_to_2500_nm": 31}, "ground_state": {"method": "r²SCAN", "program": "dft", "energy_above_hull_meV_per_atom": 30, "magnetic_order": "none"}, "notes_on_the_results": {"notes": ["The free electrons' plasma energy is 3.41 eV (4.0 across c and 1.5 along c). The plasmon is given for light polarised across c, where the crystal conducts best. That polarisation's ε₁ first rises through zero at 1.07 eV, but with an ε₂ of 28 that is too damped to count as a plasmon. The lowest zero that is sharp, or has little loss, is the plasmon at 19.52 eV.", "Up to 8 eV, the mean ε₂ of the transitions between bands has a local peak of 15 at 5.5 eV. For light polarised across c, the ε₂ of the transitions between bands is already over 1 at 0.3 eV, the lowest energy that is looked at, so no onset is given. A clear window, in which it stays under 1 just above the plasmon, is looked for only where the plasmon lies under 5 eV.", "At 633 nm, depending on the polarisation, it reflects 48% across c and 51% along c, a contrast of 3 points.", "The absorption of a small sphere of it in water has no strong, clear peak between 0.5 and 5 eV, but rises to 38 μm² per μm³ by 5 eV. The sphere's plasmon needs ε₁ near −3.5 and a small ε₂.", "From 0.3 eV, the lowest energy that is looked at, to 1.06 eV, ε₁ is negative for one polarisation and positive for another, and that is the widest of several such stretches. But to count as hyperbolic it has to be larger in size than ε₂ in both, and no such range is 0.05 eV wide. Within that stretch it comes nearest at 0.32 eV, where ε is −89 + 91i across c and 36 + 37i along c.", "The remaining notes are on the crystal's structure and ground state.", "The crystal lies 30 meV per atom above another structure of this formula, one from OQMD in space group P6_3mc."]}, "run_times": {"this_property": ["r²SCAN single point with independent-particle optics (8 atoms, 784 k-points, 90 bands, k·p interpolation between the k-points): 96 s on 4 vCPUs (Intel Xeon)."]}}